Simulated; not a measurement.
{"formula": "La3Ni2Rh2Ge4", "space_group": "Immm", "property": "electric field gradients and quadrupole couplings", "method": {"name": "r²SCAN", "program": "our DFT code", "known_error": "In our tests on 74 crystals, 83 quadrupole couplings of various elements lay typically 10% from the measured ones, and within 25% four times in five, though small ones can be far off."}, "notes": ["The gradients are for atoms at rest. Vzz is the tensor's principal value of largest size. A coupling is the size of eQVzz/h, for the isotope's tabulated quadrupole moment Q (Stone, IAEA, INDC(NDS)-0833, 2021). A site's number counts its element's sites in the structure's order.", "The gradient at Ni is less sure than the known error says. In our repeats of gradients over 0.3 × 10²¹ V/m² that passed our other checks, our DFT code's and VASP's sizes differed by over a quarter at 17 of 48 sites of Ni and 12 of 44 of Ir, against 4% of all others."], "caution": "Some of these results are doubtful; see the notes after them.", "values": {"sites": {"La1": {"Vzz_1e21_V_per_m2": -3.96, "asymmetry": 0.61, "Vzz_axis": "along a", "isotope": "139La", "quadrupole_coupling_size_MHz": 19.7, "highest_NQR_line_MHz": 4.06}, "La2": {"Vzz_1e21_V_per_m2": -6.13, "asymmetry": 0.15, "Vzz_axis": "along a", "isotope": "139La", "quadrupole_coupling_size_MHz": 30.5, "highest_NQR_line_MHz": 6.53}, "Ni": {"Vzz_1e21_V_per_m2": 0.88, "asymmetry": 0.22, "isotope": "61Ni", "quadrupole_coupling_size_MHz": 3.45, "highest_NQR_line_MHz": 1.74}, "Rh": {"Vzz_1e21_V_per_m2": 12.6, "asymmetry": 0.03}, "Ge1": {"Vzz_1e21_V_per_m2": -5.25, "asymmetry": 0.97, "isotope": "73Ge", "quadrupole_coupling_size_MHz": 24.9, "highest_NQR_line_MHz": 3.81}, "Ge2": {"Vzz_1e21_V_per_m2": -0.83, "asymmetry": 0.98, "isotope": "73Ge", "quadrupole_coupling_size_MHz": 3.92, "highest_NQR_line_MHz": 0.601}}}, "structure": {"cell": {"a": 4.191, "b": 4.229, "c": 24.752}, "sites": [["La", "2a", 0, 0, 0], ["La", "4j", 0.5, 0, 0.351], ["Ni", "4i", 0, 0, 0.2493], ["Rh", "4j", 0.5, 0, 0.1025], ["Ge", "4i", 0, 0, 0.4493], ["Ge", "4j", 0.5, 0, 0.204]], "relaxed_in": "r²SCAN", "starting_structure": "a calculated one, made by putting other elements into a structure from the Materials Project or the Crystallography Open Database and relaxing it with the learned potential PET-OMat"}, "ground_state": {"method": "r²SCAN", "program": "our DFT code", "energy_above_hull_meV_per_atom": 28, "magnetic_order": "none"}, "notes_on_the_results": {"notes": ["At Ni, Rh, Ge1 and Ge2, a coarser mesh of k-points may change the gradient by up to a quarter, or by 0.04 × 10²¹ V/m² where it is small.", "Where the asymmetry is near 1, Vzz's sign and axis say little."]}, "run_times": {"this_property": ["Our DFT code, r²SCAN single point with electric field gradients (11 atoms, 880 k-points): 28 s on 16 vCPUs (AMD EPYC).", "Our DFT code, r²SCAN single point with electric field gradients (11 atoms, 400 k-points): 42 s on 4 vCPUs (AMD EPYC).", "Together these used 10 vCPU-minutes."]}}